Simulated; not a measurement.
{"formula": "Y2Rh2In", "space_group": "C2/c", "property": "orbital make-up of the electronic states", "method": {"name": "r²SCAN, with Löwdin's projections of the states", "program": "our DFT code", "known_error": "In our tests on 61 crystals, our DFT code and VASP agreed within 0.05 eV on a centre and 1 point on a share nine times in ten, but another choice of orbitals often changes a share by 10 to 60% of itself, and typically moves a centre by 0.1 eV, or by 0.3 for an early metal's d and 0.7 for a metal's p."}, "notes": ["Our DFT code projects the states on free atoms' orbitals, made orthogonal by Löwdin's method, and our own script averages over energy, so counts and shares are approximate.", "A shell's centre is the mean energy of the middle 80% of its filled states, over all its element's atoms, and its marks are the means around their 10% and 90% points. Its count includes its share of the bonds, so a formally empty shell has one too.", "Energies are from the Fermi level, and states are counted down to −12 eV, or −17 for Y 4d, In 5s and In 5p. A shell may have gaps between its marks, so its centre is a mean and needn't be a level. Weight in a distant band can pull a mark far out, and the centre too.", "Densities of states are of both spins, and are converged to about 5%, except beside narrow peaks and in dips. Those at the Fermi level are averaged over about 0.1 eV, so beside a steep edge they take in its tail.", "The rest of the states lies in shells that aren't named, such as most elements' outer s, or in no orbital, as between the atoms. Most metals' empty p shells aren't projected on, so their neighbours' counts and shares take in part of that weight.", "The d shell of Y is wide enough to take in part of the neighbours' states, so its weight in the filled states and at the Fermi level can be too high.", "These states are calculated without spin–orbit coupling, which would split In 5p."], "structure": {"cell": {"a": 10.175, "b": 5.453, "c": 8.091, "beta": 107.54}, "sites": [["Y", "8f", 0.146, 0.161, 0.1483], ["Rh", "8f", 0.1385, 0.3509, 0.5107], ["In", "4e", 0, 0.6601, 0.25]], "relaxed_in": "r²SCAN", "starting_structure": "a calculated one from the Alexandria database"}, "values": {"filled_shells": {"Y 4d": {"electrons_per_atom": 1.9, "centre_eV": -2.32, "lower_mark_eV": -4.7, "upper_mark_eV": -0.5}, "Rh 4d": {"electrons_per_atom": 8.4, "centre_eV": -2.4, "lower_mark_eV": -3.6, "upper_mark_eV": -1.1}, "In 5s": {"electrons_per_atom": 1.2, "centre_eV": -6.25, "lower_mark_eV": -7.2, "upper_mark_eV": -2.2}, "In 5p": {"electrons_per_atom": 2.3, "centre_eV": -2.63, "lower_mark_eV": -4.2, "upper_mark_eV": -0.5}}, "states_at_the_fermi_level_per_eV_per_atom": 0.6, "mean_states_per_eV_per_atom_in_ranges_from_the_fermi_level": {"−1.5 to 0 eV": 0.7, "−0.3 to 0 eV": 0.54, "0 to 0.3 eV": 0.61, "0 to 1.5 eV": 0.72}, "shares_at_the_fermi_level_percent": {"Y 4d": 38, "Rh 4d": 32, "In 5p": 17, "In 5s": 2, "the rest": 11}, "states_at_the_fermi_level_per_eV_per_atom_of_its_element": {"Y 4d": 0.58, "Rh 4d": 0.48, "In 5s": 0.051, "In 5p": 0.52}}, "ground_state": {"method": "r²SCAN", "program": "our DFT code", "energy_above_hull_meV_per_atom": 19, "magnetic_order": "none"}, "notes_on_the_results": {"notes": ["Within 1.5 eV of the Fermi level the density of states, per eV and atom and averaged over about 0.1 eV, is highest (1.27) at −1.20 eV. Within 1.5 eV of the Fermi level it is lowest (0.47) at −0.65 eV.", "The remaining notes are on the crystal's structure and ground state.", "Another structure of this formula, one from Alexandria in space group Immm, lies 10 meV per atom below the crystal."]}, "run_times": {"this_property": ["Our DFT code, r²SCAN single point with density of states (10 atoms, 320 k-points, 1,764-point k-mesh for the density of states): 45 s on 16 vCPUs (Intel Xeon)."]}}